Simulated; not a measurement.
{"material": "amorphous Ge₃₁Sb₂₃As₈Te₃₈", "nominal_atomic_percent": {"As": 8.0, "Ge": 31.0, "Sb": 23.0, "Te": 38.0}, "how_its_cells_were_made": "A learned potential (a NEP) cooled 6 melts of about 100 atoms (starting temperature 1200 K) at 0.7 K/ps, under 0.3 GPa, and another, PET-MAD, annealed them. VASP, in r²SCAN+rVV10 without spin, then relaxed each glass's atoms and volume at 0 K. The melts were cooled under a load, which was chosen to bring six trial glasses near their measured densities. So fast a quench leaves more disorder than a real glass has, and the composition may really crystallise or unmix.", "cell": "Number 1 of 6. One cell's values scatter about the glass's.", "atoms_in_the_cell": {"As": 8, "Ge": 30, "Sb": 22, "Te": 37}, "structure": {"method": "A learned potential's quench, last relaxed in r²SCAN+rVV10 by our DFT code.", "cubic_cell_side_angstrom": 14.439, "positions_angstrom": {"As": [[7.36, 8.67, 2.1], [10.45, 9.63, 11.46], [4.07, 9.9, 6.94], [6.4, 5.48, 9.45], [6.03, 3.24, 2.59], [6.11, 7.52, 12.85], [3.48, 7.49, 6.64], [6.49, 9.97, 12.77]], "Ge": [[1.92, 7.13, 2.47], [5.31, 5.35, 1.56], [12.72, 0.07, 4.28], [7.12, 6.77, 0.58], [14.04, 2.16, 5.01], [8.81, 8.75, 9.88], [3.29, 1.6, 12.09], [7.54, 10.52, 8.74], [7.64, 6.91, 11.03], [6.61, 1.72, 10.68], [5.53, 3.82, 4.92], [7.67, 12.89, 9.55], [8.02, 5.68, 7.6], [11.28, 5.45, 9.3], [6.07, 10.23, 0.75], [11.19, 7.55, 12.62], [4.64, 7.14, 8.85], [8.9, 10.17, 13.31], [1.31, 4.88, 1.85], [9.86, 13.03, 11.0], [3.94, 2.02, 1.69], [1.45, 7.35, 8.03], [9.49, 9.62, 1.21], [1.41, 12.3, 12.81], [6.82, 12.93, 5.81], [13.93, 5.43, 4.61], [3.64, 10.18, 1.04], [2.92, 12.44, 0.3], [4.1, 1.14, 7.13], [5.23, 12.36, 3.83]], "Sb": [[0.8, 1.13, 7.28], [13.73, 9.94, 10.99], [1.5, 13.3, 2.37], [1.77, 2.79, 3.41], [10.42, 11.5, 6.49], [8.29, 1.18, 13.79], [12.49, 0.65, 8.12], [12.03, 12.92, 2.2], [4.88, 14.21, 0.03], [9.78, 11.52, 3.46], [11.95, 2.93, 2.35], [11.61, 3.15, 6.23], [9.53, 4.32, 3.22], [1.03, 3.5, 9.03], [11.2, 7.56, 0.92], [6.77, 12.65, 1.6], [13.28, 11.75, 13.36], [9.38, 5.4, 0.58], [13.66, 10.95, 3.65], [13.84, 1.2, 12.3], [1.97, 8.31, 0.05], [11.21, 5.82, 4.99]], "Te": [[2.51, 6.61, 10.33], [4.0, 2.5, 9.57], [7.51, 10.22, 6.13], [14.41, 9.48, 7.71], [1.55, 14.19, 10.96], [4.43, 7.18, 3.18], [6.83, 6.12, 5.34], [11.44, 9.27, 4.25], [9.54, 1.24, 11.26], [3.21, 10.58, 3.61], [0.76, 1.08, 0.83], [13.61, 7.16, 11.69], [3.28, 4.77, 14.43], [13.93, 5.6, 7.39], [5.05, 13.1, 7.87], [2.12, 10.2, 11.47], [13.47, 4.76, 0.64], [9.64, 12.65, 13.63], [11.03, 2.01, 14.28], [0.53, 7.94, 4.49], [10.31, 1.15, 4.61], [12.5, 13.13, 10.34], [1.21, 3.43, 12.21], [2.03, 11.4, 7.48], [5.91, 13.69, 11.84], [3.02, 4.21, 5.61], [5.09, 9.73, 9.48], [12.75, 2.87, 10.09], [9.43, 3.55, 8.26], [14.07, 9.8, 0.85], [9.75, 5.44, 11.67], [9.94, 7.55, 7.86], [6.57, 3.31, 12.87], [6.62, 1.98, 6.38], [13.09, 12.73, 6.25], [3.71, 0.14, 3.82], [9.16, 13.88, 7.57]]}}, "density": {"method": "The volume that VASP's r²SCAN+rVV10 gave after the learned potential's quench.", "known_error": "It was about 4% under the measured density in 32 chalcogenide glasses and films.", "g_per_cm3": 5.61}, "thermal_conductivity": {"method": "Calculated by the harmonic theory of Allen and Feldman, in r²SCAN+rVV10 without spin, by our plane-wave PAW DFT code. That relaxed the cell's atoms again at its volume, to 0.003 eV/Å, and found its force constants by perturbation theory, at 300 eV and Γ. They were interpolated to 4×4×4 wavevectors. The long-ranged forces of the Born charges are left out in this cell, where the filled and empty levels at that k-point, which may be a defect's, lie within 0.5 eV, and the levels there are smeared by 0.05 eV. A mode's diffusivity sums its couplings to the others by the heat flux, and we gave that sum's delta function a Gaussian's standard deviation of 0.35 meV, which is four spacings of the lower half of the modes. The modes have Bose–Einstein statistics, and the structure is frozen at every temperature. Anharmonicity, the long free paths of sound waves, any electrons' heat and a film's interfaces are left out.", "known_error": "It usually reads low, and it failed its check on changes. For about 35 chalcogenide glasses and films at room temperature, it gave a median of about 0.75 of the measured value, and 0.6 to 1.15 for eight in ten. Most bulk selenides read about 0.7, as did Ge₂Sb₂Te₅, the best-measured film, while one laboratory's films and two Te-rich glasses mostly read high. It followed the changes among bulk Ge–Ga–Se glasses, but among like tellurides it did worse than assuming none. Other temperatures are unchecked, and many such glasses soften or crystallise below 600 K.", "cautions": ["Some of these results are doubtful; see the notes after them."], "at_300_k_w_per_m_k": 0.162, "along_x_y_and_z_at_300_k_w_per_m_k": [0.17, 0.161, 0.154], "by_temperature_w_per_m_k": {"100 K": 0.15, "150 K": 0.157, "200 K": 0.16, "250 K": 0.161, "300 K": 0.162, "400 K": 0.162, "500 K": 0.163, "600 K": 0.163}, "notes_on_the_results": {"cautions": ["In this cell, some interpolated modes away from Γ are imaginary, and are left out."]}}, "run_times": ["r²SCAN+rVV10 relaxation, perturbation theory and Allen–Feldman sums in our DFT code (97 atoms): 1,078 s on 16 vCPUs (AMD EPYC)."]}